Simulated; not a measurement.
{"formula": "KNa3Ag2Sb2", "space_group": "Pm", "property": "effective masses", "method": {"name": "r²SCAN+rVV10 without spin–orbit coupling or phonons, as the bare bands' conductivity masses, averaged over each edge's carriers at 300 K", "program": "The DFT code and BoltzTraP2 26.3.1", "known_error": "In our tests against HSE06 with spin–orbit coupling, r²SCAN's mean masses were 8% off for the electrons of 12 semiconductors and 13% off for the holes of nine, which were mostly too light."}, "notes": ["A carrier's mass is the harmonic mean over directions.", "The distance to the next band is the least at one k-point, among the states within 0.1 eV of the edge.", "Spin–orbit coupling on its heavy atoms can change the masses markedly.", "Coordinates of k are in the reciprocal axes of the conventional cell.", "The remaining notes are on the crystal's structure and ground state.", "Without spin–orbit coupling, a narrow gap in r²SCAN+rVV10 of a compound of Sb, Te, Hg or Tl can be too wide as well as too narrow."], "values": {"electron_mass_mₑ": 0.31, "electron_masses_by_direction_mₑ": {"along b": 0.19, "at 8° from the normal to the ab plane": 0.33, "at 8° from a": 0.68}, "electron_density_of_states_mass_mₑ": 0.33, "effective_density_of_conduction_states_at_300_K_per_cm3": 4.9e+18, "conduction_bottom_at": "Γ", "distance_to_the_next_conduction_band_eV": 0.33, "hole_mass_mₑ": 0.88, "hole_masses_by_direction_mₑ": {"at 15° from [10−1]": 0.62, "along b": 0.75, "at 20° from [101]": 2.0}, "hole_density_of_states_mass_mₑ": 1.0, "effective_density_of_valence_states_at_300_K_per_cm3": 2.6e+19, "valence_top_at": "zone-boundary point k = (0.5, 0, −0.5)", "distance_to_the_next_valence_band_eV": 0.13}, "structure": {"cell": {"a": 5.976, "b": 5.785, "c": 6.534, "beta": 100.24}, "sites": [["K", "1a", 0, 0, 0], ["Na", "1a", 0.3706, 0, 0.6585], ["Na", "1b", 0.091, 0.5, 0.3542], ["Na", "1b", 0.7284, 0.5, 0.6843], ["Ag", "2c", 0.5507, 0.2513, 0.182], ["Sb", "1a", 0.8244, 0, 0.4723], ["Sb", "1b", 0.2823, 0.5, 0.8864]], "relaxed_in": "r²SCAN+rVV10", "starting_structure": "a calculated one from the Open Quantum Materials Database"}, "ground_state": {"method": "r²SCAN+rVV10", "program": "dft", "energy_above_hull_meV_per_atom": 20, "magnetic_order": "none"}, "run_times": {"this_property": ["r²SCAN+rVV10 single point with band energies, 5 runs (8 atoms, 120 k-points): from 7 s (bands at 294 k-points) to 18 s (bands at 320 k-points) on 16 vCPUs, summing to 61 s.", "BoltzTraP2, band interpolation and Boltzmann transport (8 atoms, 4 bands, 592 irreducible k-points): 6 s on 4 vCPUs (AMD EPYC).", "Together these used 17 vCPU-minutes."]}}